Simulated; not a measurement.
{"formula": "MgCr2O6", "space_group": "Amm2", "property": "Bader charges", "method": {"name": "r²SCAN+U (U = 1 eV on Cr), with Bader's analysis of the density", "program": "our DFT code", "known_error": "In our tests on over 100 crystals, our DFT code's and VASP's mean charges of an element differed by 0.01 e in the median, and by about 0.3 e at most, in perchlorates, where our DFT code's match a calculation with all the electrons."}, "notes": ["Sites are numbered by element in the order of the structure's list, and are given only where an element's atoms differ by 0.05 e or more.", "A Bader charge is not an oxidation state: in a salt it's usually smaller, and in an alloy it also counts how the atoms share the space.", "Our own script averages the atoms' charges, and gives any maximum of the density on a bond between two like atoms of a non-metal or metalloid to those atoms.", "The remaining notes are on the crystal's structure and ground state.", "In our tests on oxides, the gap in r²SCAN with a U missed measured ones by 0.5 eV on average, and was about as often too wide as too narrow.", "r²SCAN+U can choose the wrong magnetic order, or give one to a crystal that really has none."], "caution": "The crystal's structure or ground state is in some doubt; see the notes after the results.", "structure": {"cell": {"a": 5.06, "b": 5.399, "c": 9.589}, "sites": [["Mg", "2a", 0, 0, 0], ["Cr", "2a", 0, 0, 0.3749], ["Cr", "2b", 0.5, 0, 0.5066], ["O", "2a", 0, 0, 0.2071], ["O", "2b", 0.5, 0, 0.668], ["O", "8f", 0.2429, 0.2186, 0.4438]], "relaxed_in": "r²SCAN+U (U = 1 eV on Cr)", "starting_structure": "a calculated one from the Alexandria database"}, "values": {"mean_charges_e": {"Mg": 1.78, "Cr": 2.14, "O": -1.01}, "charges_of_unlike_sites_e": {"O1": -0.97, "O2": -0.65, "O3": -1.11}, "mean_basin_volumes_Å3": {"Mg": 5.1, "Cr": 7.2, "O": 17.3}}, "ground_state": {"method": "r²SCAN+U", "program": "our DFT code", "energy_above_hull_meV_per_atom": 84, "magnetic_order": "ferromagnetic", "kind_of_order_is_decided_in_this_method": false}, "notes_on_the_results": {"notes": ["The basins leave out 6% of the cell, where the density is under 0.001 electrons per bohr³.", "The remaining notes are on the crystal's structure and ground state.", "The magnetic order is undecided, since the lowest states are too close to rank with confidence.", "The gap depends on the order: in r²SCAN+U and on the same k-points, another state, with opposed spins and no net moment, has a gap that is 0.15 eV wider."]}, "run_times": {"this_property": ["Our DFT code, r²SCAN+U single point with Bader charges (9 atoms, 336 k-points, spin-polarised): 38 s on 4 vCPUs (AMD EPYC)."]}}